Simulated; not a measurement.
{"material": "amorphous Tm₀.₉Zn₀.₁O₁.₄₅ on Ge", "family": "amorphous insulators on silicon, germanium and other cubic channels", "design": {"channel": "Ge", "host": "Tm", "guest": "Zn", "share": 0.1, "nitrogen": 0}, "what": "one periodic stack of amorphous Tm₀.₉Zn₀.₁O₁.₄₅ and Ge(001), with two interfaces", "formula": "Tm46Zn5Ge88O90", "method": "A stack is periodic, with two abrupt interfaces on Ge(001), and has no native oxide, interlayer, hydrogen or fixed charge. The insulator has just enough extra anions to take the electrons of the faces' cut bonds. The insulator was melted and quenched between the faces by the learned potential PET-MAD, with every mass set to 25 u, under restraints that keep the channel whole, its back bonds free of anions, the anions apart and the film unpolarised. Then r²SCAN relaxed it for up to about eight steps at one k-point, with the channel's inner planes held, and lined up the two sides by the potentials at their atoms. The insulator's edges are medians over 6 cells of the glass alone, which PET-MAD quenched and r²SCAN relaxed. They are from PBE0 with 1/ε∞ of exact exchange, in one snapshot of PET-MAD's zero-point and 300 K vibrations. The channel's edges are HSE06's at r²SCAN's lattice, with the valence edge raised as spin–orbit coupling raises r²SCAN's. The code is our DFT code, but for the channel's lattice and spin–orbit shift and the glass's ε∞, which are VASP's.", "check_against_measurements": {"summary": "This method failed its check, against internal photoemission from one group on 12 channels and photoemission from seven groups on silicon. Between channels, a change in the insulator's conduction edge over the channel's valence edge was 0.68 eV off (root mean square), where 0.5 was allowed and predicting no change gives 0.70. A change of insulator was 0.69 eV off for electrons, against 0.64, and 0.87 for holes, against 0.92. Without silica, both were about twice as far off as predicting no change. Against internal photoemission, the conduction edges of insulators other than silica lay 0.5 eV too low on silicon, on average, and 0.5 eV too high on germanium. Barriers for holes were 0.7 eV too high on average, and Al₂O₃'s and HfO₂'s on silicon 0.9 to 2.3 eV too high. Nine of the alloy channels weren't compared, SiGe among them. The channel's gap, which the barrier for electrons subtracts, is unchecked, as are the density, the permittivity and the bonds.", "properties": {}}, "known_limit": "Where our DFT code holds a lanthanide's 4f shell in the core, it uses pslibrary's PAW files with an added f projector. That projector was set by agreement with VASP, so a repeat in VASP isn't wholly independent.", "caveats": ["The potential feels no long-range field, and it sets where the ions near the interface end up, and so the interface's dipole. Melting eight pairs again in r²SCAN moved their mean barriers by up to 0.7 eV, and the standard errors leave that out.", "A stack has a gap if r²SCAN gives it over 0.3 eV at its one k-point. The others are averaged in, and the mean is unsound if they are the majority.", "The learned potential treated Tm as Lu. DFT has Tm with its 4f shell in the core, so the edges leave out any 4f levels.", "By our own rule, a cell is partly crystallised if its cations' strongest Bragg peak is over half a perfect crystal's. Glassy ones have 0.15 to 0.4 of it, and some lie between.", "The hybrid's gaps of these glasses can miss those of real films by about 2 eV either way. Silica's is 9.9 eV against a measured 8.9 (Afanas'ev and Stesmans, 2000)."], "this_stack": {"electron_barrier_ev": 2.482, "hole_barrier_ev": 2.281, "r2scan_gap_at_one_k_point_ev": 0.972}, "mean_of_all_stacks": {"electron_barrier_ev": 2.531, "hole_barrier_ev": 2.23, "percent_with_a_gap": 90.0}, "partly_crystallised": false, "strongest_bragg_peak_of_the_cations": 0.285, "mean_atom_of_the_channel_faces": {"bonds_to_insulator_anions": 2.062, "bonds_to_insulator_cations": 0.0, "bonds_along_the_face": 0.0, "share_with_under_four_bonds": 0.0}, "largest_force_left_ev_angstrom": 0.067, "quench_ps": 13.8, "structure_from_learned_potential": {"lattice_angstrom": [[11.361, 0.0, 0.0], [0.0, 11.361, 0.0], [0.0, 0.0, 31.232]], "sites_fractional": [["Ge", 0.9813, 0.981, 0.4513], ["Ge", 0.285, 0.2688, 0.4622], ["Ge", 0.0121, 0.5329, 0.4603], ["Ge", 0.2254, 0.75, 0.4589], ["Ge", 0.5378, 0.0062, 0.4497], ["Ge", 0.7354, 0.2335, 0.4563], ["Ge", 0.4801, 0.486, 0.456], ["Ge", 0.7754, 0.7626, 0.442], ["Ge", 0.1312, 0.3798, 0.4185], ["Ge", 0.3821, 0.1256, 0.4127], ["Ge", 0.1257, 0.8771, 0.4075], ["Ge", 0.3658, 0.6289, 0.4139], ["Ge", 0.6186, 0.3699, 0.4106], ["Ge", 0.8784, 0.1319, 0.4101], ["Ge", 0.6324, 0.8732, 0.4008], ["Ge", 0.8855, 0.6165, 0.404], ["Ge", 0.0077, 0.2574, 0.3675], ["Ge", 0.2537, 0.0042, 0.3653], ["Ge", 0.004, 0.7515, 0.3617], ["Ge", 0.2474, 0.501, 0.3667], ["Ge", 0.4986, 0.2482, 0.3638], ["Ge", 0.7578, 0.0076, 0.3619], ["Ge", 0.4947, 0.7446, 0.3645], ["Ge", 0.7461, 0.4947, 0.3644], ["Ge", 0.125, 0.125, 0.3183], ["Ge", 0.375, 0.375, 0.3183], ["Ge", 0.125, 0.625, 0.3183], ["Ge", 0.375, 0.875, 0.3183], ["Ge", 0.625, 0.125, 0.3183], ["Ge", 0.875, 0.375, 0.3183], ["Ge", 0.625, 0.625, 0.3183], ["Ge", 0.875, 0.875, 0.3183], ["Ge", 0.0, 0.0, 0.2728], ["Ge", 0.25, 0.25, 0.2728], ["Ge", 0.0, 0.5, 0.2728], ["Ge", 0.25, 0.75, 0.2728], ["Ge", 0.5, 0.0, 0.2728], ["Ge", 0.75, 0.25, 0.2728], ["Ge", 0.5, 0.5, 0.2728], ["Ge", 0.75, 0.75, 0.2728], ["Ge", 0.125, 0.375, 0.2273], ["Ge", 0.375, 0.125, 0.2273], ["Ge", 0.125, 0.875, 0.2273], ["Ge", 0.375, 0.625, 0.2273], ["Ge", 0.625, 0.375, 0.2273], ["Ge", 0.875, 0.125, 0.2273], ["Ge", 0.625, 0.875, 0.2273], ["Ge", 0.875, 0.625, 0.2273], ["Ge", 0.0, 0.25, 0.1819], ["Ge", 0.25, 0.0, 0.1819], ["Ge", 0.0, 0.75, 0.1819], ["Ge", 0.25, 0.5, 0.1819], ["Ge", 0.5, 0.25, 0.1819], ["Ge", 0.75, 0.0, 0.1819], ["Ge", 0.5, 0.75, 0.1819], ["Ge", 0.75, 0.5, 0.1819], ["Ge", 0.125, 0.125, 0.1364], ["Ge", 0.375, 0.375, 0.1364], ["Ge", 0.125, 0.625, 0.1364], ["Ge", 0.375, 0.875, 0.1364], ["Ge", 0.625, 0.125, 0.1364], ["Ge", 0.875, 0.375, 0.1364], ["Ge", 0.625, 0.625, 0.1364], ["Ge", 0.875, 0.875, 0.1364], ["Ge", 0.9978, 0.0042, 0.0871], ["Ge", 0.2504, 0.252, 0.0883], ["Ge", 0.9993, 0.5057, 0.0934], ["Ge", 0.2512, 0.7539, 0.0872], ["Ge", 0.4903, 0.0088, 0.0908], ["Ge", 0.7486, 0.2486, 0.0912], ["Ge", 0.4977, 0.5036, 0.0874], ["Ge", 0.7437, 0.7558, 0.0892], ["Ge", 0.1244, 0.3919, 0.0466], ["Ge", 0.355, 0.1104, 0.0405], ["Ge", 0.1344, 0.8911, 0.0392], ["Ge", 0.3758, 0.6308, 0.038], ["Ge", 0.6305, 0.3747, 0.0449], ["Ge", 0.8623, 0.1248, 0.0415], ["Ge", 0.6123, 0.8841, 0.0449], ["Ge", 0.8773, 0.6277, 0.0481], ["Ge", 0.9827, 0.2758, 0.0073], ["Ge", 0.2581, 0.9555, 0.9717], ["Ge", 0.0065, 0.7483, 0.0017], ["Ge", 0.2193, 0.5348, 0.9935], ["Ge", 0.5089, 0.2317, 0.0057], ["Ge", 0.7131, 0.016, 0.9933], ["Ge", 0.489, 0.7751, 0.9926], ["Ge", 0.7859, 0.4756, 0.0029], ["O", 0.4769, 0.9763, 0.87], ["O", 0.6443, 0.4872, 0.8596], ["Zn", 0.9177, 0.6651, 0.8314], ["O", 0.2357, 0.7569, 0.8599], ["Tm", 0.2705, 0.5924, 0.6071], ["O", 0.2042, 0.9982, 0.5706], ["O", 0.9961, 0.575, 0.8832], ["Tm", 0.7328, 0.5099, 0.5177], ["O", 0.7424, 0.2987, 0.7085], ["O", 0.21, 0.3962, 0.7946], ["O", 0.1064, 0.6539, 0.473], ["O", 0.8863, 0.3739, 0.977], ["Tm", 0.3529, 0.9894, 0.5318], ["O", 0.0363, 0.086, 0.6121], ["O", 0.2371, 0.1977, 0.5088], ["Tm", 0.5486, 0.5281, 0.5959], ["Tm", 0.4279, 0.7998, 0.7906], ["O", 0.931, 0.5147, 0.5087], ["Tm", 0.4397, 0.8069, 0.6273], ["O", 0.0899, 0.6752, 0.689], ["Tm", 0.2767, 0.2402, 0.8236], ["Tm", 0.7886, 0.1173, 0.6999], ["Tm", 0.7989, 0.5288, 0.8916], ["O", 0.5585, 0.5696, 0.4941], ["O", 0.2147, 0.4305, 0.7094], ["Tm", 0.2111, 0.066, 0.6381], ["Tm", 0.4931, 0.0942, 0.6428], ["O", 0.7428, 0.7068, 0.4939], ["Tm", 0.5509, 0.3459, 0.8361], ["Tm", 0.1427, 0.7746, 0.8002], ["O", 0.6112, 0.1857, 0.8668], ["Tm", 0.6088, 0.8985, 0.7131], ["Tm", 0.325, 0.5033, 0.7581], ["O", 0.5578, 0.7314, 0.7474], ["O", 0.935, 0.7844, 0.9512], ["O", 0.1618, 0.2292, 0.6676], ["O", 0.4909, 0.4829, 0.7901], ["O", 0.2719, 0.92, 0.7925], ["O", 0.1856, 0.1525, 0.7656], ["Tm", 0.6214, 0.0405, 0.5438], ["Tm", 0.2388, 0.7729, 0.694], ["Tm", 0.0896, 0.1369, 0.5448], ["O", 0.3836, 0.4333, 0.6], ["Tm", 0.9957, 0.26, 0.638], ["Tm", 0.7642, 0.755, 0.6269], ["Tm", 0.9399, 0.6628, 0.7326], ["O", 0.6674, 0.258, 0.788], ["O", 0.7704, 0.7169, 0.8862], ["O", 0.1318, 0.6285, 0.5645], ["O", 0.0179, 0.2945, 0.5669], ["Tm", 0.4904, 0.14, 0.9123], ["O", 0.5032, 0.9612, 0.7684], ["Tm", 0.6156, 0.0731, 0.8121], ["Tm", 0.0165, 0.1577, 0.8337], ["O", 0.2415, 0.7945, 0.6204], ["Tm", 0.3514, 0.0564, 0.7434], ["O", 0.8419, 0.6479, 0.6727], ["O", 0.5149, 0.9084, 0.4951], ["O", 0.0106, 0.8371, 0.7516], ["O", 0.9924, 0.8192, 0.8517], ["O", 0.7746, 0.9323, 0.6588], ["O", 0.9746, 0.1597, 0.7074], ["O", 0.8248, 0.1773, 0.6341], ["O", 0.0521, 0.6097, 0.7903], ["Tm", 0.7933, 0.4629, 0.675], ["Tm", 0.8657, 0.0073, 0.6051], ["O", 0.7707, 0.3169, 0.5014], ["O", 0.4454, 0.425, 0.7075], ["O", 0.7399, 0.9466, 0.8487], ["O", 0.1935, 0.0871, 0.8525], ["O", 0.9558, 0.0395, 0.792], ["Tm", 0.6086, 0.8351, 0.8851], ["O", 0.0329, 0.0094, 0.5021], ["Tm", 0.6459, 0.6068, 0.8015], ["O", 0.5841, 0.7483, 0.9489], ["O", 0.3061, 0.0722, 0.9339], ["O", 0.5405, 0.7341, 0.837], ["Tm", 0.1319, 0.1544, 0.9164], ["O", 0.2059, 0.9654, 0.6971], ["Tm", 0.8841, 0.9237, 0.8978], ["O", 0.4642, 0.1316, 0.5181], ["O", 0.3818, 0.859, 0.9626], ["O", 0.7389, 0.988, 0.7535], ["Tm", 0.5497, 0.2757, 0.73], ["Tm", 0.2884, 0.9377, 0.8715], ["Tm", 0.3152, 0.3398, 0.6606], ["O", 0.3932, 0.2926, 0.8749], ["O", 0.3918, 0.3753, 0.4852], ["O", 0.3948, 0.1892, 0.6931], ["O", 0.7405, 0.9407, 0.9442], ["O", 0.6979, 0.8708, 0.5633], ["O", 0.6028, 0.1049, 0.6969], ["Tm", 0.5465, 0.5906, 0.7012], ["Tm", 0.0511, 0.4502, 0.8324], ["O", 0.6981, 0.6293, 0.5708], ["Tm", 0.1023, 0.7181, 0.9065], ["O", 0.8673, 0.4158, 0.6123], ["O", 0.1398, 0.4532, 0.6249], ["O", 0.1171, 0.6525, 0.9759], ["O", 0.0847, 0.2037, 0.9761], ["Tm", 0.0975, 0.3028, 0.7369], ["O", 0.5992, 0.7493, 0.6572], ["O", 0.7062, 0.5169, 0.7402], ["O", 0.437, 0.1968, 0.786], ["O", 0.2902, 0.6945, 0.758], ["O", 0.8718, 0.8713, 0.4678], ["O", 0.7492, 0.5578, 0.9574], ["O", 0.461, 0.2942, 0.9568], ["O", 0.8539, 0.4887, 0.824], ["O", 0.6578, 0.0962, 0.4715], ["O", 0.9389, 0.8349, 0.5795], ["O", 0.5999, 0.1199, 0.9744], ["Tm", 0.8108, 0.3725, 0.7695], ["O", 0.2548, 0.8273, 0.507], ["O", 0.373, 0.6503, 0.6665], ["O", 0.4353, 0.9348, 0.6783], ["O", 0.6155, 0.3948, 0.5567], ["O", 0.471, 0.9544, 0.5841], ["O", 0.9778, 0.3047, 0.7927], ["O", 0.5927, 0.18, 0.5913], ["O", 0.7996, 0.0984, 0.5515], ["Tm", 0.8488, 0.8926, 0.7945], ["Zn", 0.8414, 0.8279, 0.5298], ["Tm", 0.1272, 0.8147, 0.5658], ["O", 0.8091, 0.712, 0.7844], ["O", 0.9587, 0.4403, 0.7134], ["Tm", 0.0654, 0.0203, 0.7391], ["Tm", 0.5774, 0.7476, 0.5317], ["Tm", 0.7601, 0.2695, 0.5777], ["Zn", 0.7596, 0.7304, 0.9508], ["Zn", 0.0907, 0.5133, 0.6798], ["O", 0.4439, 0.6795, 0.5746], ["O", 0.1607, 0.9047, 0.928], ["O", 0.9668, 0.0863, 0.8938], ["O", 0.3472, 0.1837, 0.6088], ["Tm", 0.4464, 0.2784, 0.5591], ["O", 0.625, 0.4912, 0.6519], ["Tm", 0.0135, 0.4794, 0.5734], ["O", 0.1168, 0.2973, 0.8703], ["O", 0.2548, 0.5023, 0.94], ["Zn", 0.3531, 0.3849, 0.9231]]}, "structure_after_r2scan": {"lattice_angstrom": [[11.361, 0.0, 0.0], [0.0, 11.361, 0.0], [0.0, 0.0, 31.232]], "sites_fractional": [["Ge", 0.979, 0.9708, 0.4522], ["Ge", 0.2802, 0.263, 0.4622], ["Ge", 0.01, 0.5339, 0.4595], ["Ge", 0.224, 0.7449, 0.4577], ["Ge", 0.5328, 0.0116, 0.4513], ["Ge", 0.7368, 0.2301, 0.456], ["Ge", 0.475, 0.4796, 0.4565], ["Ge", 0.7687, 0.7607, 0.4409], ["Ge", 0.1289, 0.3784, 0.4191], ["Ge", 0.3788, 0.1253, 0.4123], ["Ge", 0.1242, 0.8736, 0.4071], ["Ge", 0.3653, 0.6244, 0.4136], ["Ge", 0.6177, 0.3669, 0.4115], ["Ge", 0.8797, 0.1274, 0.4112], ["Ge", 0.6259, 0.8768, 0.4022], ["Ge", 0.8823, 0.6166, 0.4038], ["Ge", 0.0063, 0.2548, 0.367], ["Ge", 0.2517, 0.0025, 0.3645], ["Ge", 0.0024, 0.7497, 0.3611], ["Ge", 0.2456, 0.4986, 0.3662], ["Ge", 0.4978, 0.2472, 0.3634], ["Ge", 0.7563, 0.0053, 0.3622], ["Ge", 0.4945, 0.7445, 0.3642], ["Ge", 0.7443, 0.493, 0.364], ["Ge", 0.125, 0.125, 0.3183], ["Ge", 0.375, 0.375, 0.3183], ["Ge", 0.125, 0.625, 0.3183], ["Ge", 0.375, 0.875, 0.3183], ["Ge", 0.625, 0.125, 0.3183], ["Ge", 0.875, 0.375, 0.3183], ["Ge", 0.625, 0.625, 0.3183], ["Ge", 0.875, 0.875, 0.3183], ["Ge", 0.0, 0.0, 0.2728], ["Ge", 0.25, 0.25, 0.2728], ["Ge", 0.0, 0.5, 0.2728], ["Ge", 0.25, 0.75, 0.2728], ["Ge", 0.5, 0.0, 0.2728], ["Ge", 0.75, 0.25, 0.2728], ["Ge", 0.5, 0.5, 0.2728], ["Ge", 0.75, 0.75, 0.2728], ["Ge", 0.125, 0.375, 0.2273], ["Ge", 0.375, 0.125, 0.2273], ["Ge", 0.125, 0.875, 0.2273], ["Ge", 0.375, 0.625, 0.2273], ["Ge", 0.625, 0.375, 0.2273], ["Ge", 0.875, 0.125, 0.2273], ["Ge", 0.625, 0.875, 0.2273], ["Ge", 0.875, 0.625, 0.2273], ["Ge", 0.0, 0.25, 0.1819], ["Ge", 0.25, 0.0, 0.1819], ["Ge", 0.0, 0.75, 0.1819], ["Ge", 0.25, 0.5, 0.1819], ["Ge", 0.5, 0.25, 0.1819], ["Ge", 0.75, 0.0, 0.1819], ["Ge", 0.5, 0.75, 0.1819], ["Ge", 0.75, 0.5, 0.1819], ["Ge", 0.125, 0.125, 0.1364], ["Ge", 0.375, 0.375, 0.1364], ["Ge", 0.125, 0.625, 0.1364], ["Ge", 0.375, 0.875, 0.1364], ["Ge", 0.625, 0.125, 0.1364], ["Ge", 0.875, 0.375, 0.1364], ["Ge", 0.625, 0.625, 0.1364], ["Ge", 0.875, 0.875, 0.1364], ["Ge", 0.9987, 0.0018, 0.088], ["Ge", 0.2526, 0.2495, 0.0895], ["Ge", 0.0007, 0.504, 0.0942], ["Ge", 0.2516, 0.7523, 0.0878], ["Ge", 0.4911, 0.0071, 0.0915], ["Ge", 0.7483, 0.2472, 0.0921], ["Ge", 0.4994, 0.5001, 0.0886], ["Ge", 0.7458, 0.7527, 0.0908], ["Ge", 0.1246, 0.3858, 0.0486], ["Ge", 0.3513, 0.1048, 0.0415], ["Ge", 0.1305, 0.8841, 0.0398], ["Ge", 0.3756, 0.6247, 0.04], ["Ge", 0.6268, 0.3683, 0.0454], ["Ge", 0.8598, 0.1191, 0.0436], ["Ge", 0.614, 0.8786, 0.0475], ["Ge", 0.8741, 0.6219, 0.0492], ["Ge", 0.9821, 0.2678, 0.0115], ["Ge", 0.2523, 0.9433, 0.9734], ["Ge", 0.0045, 0.7383, 0.0036], ["Ge", 0.2189, 0.5269, 0.9966], ["Ge", 0.5055, 0.2227, 0.0074], ["Ge", 0.7103, 0.0086, 0.9958], ["Ge", 0.4907, 0.7691, 0.9967], ["Ge", 0.7834, 0.4687, 0.0053], ["O", 0.4663, 0.9589, 0.8744], ["O", 0.6351, 0.4767, 0.8608], ["Zn", 0.9131, 0.6512, 0.832], ["O", 0.2273, 0.7381, 0.8614], ["Tm", 0.2683, 0.5843, 0.6056], ["O", 0.2022, 0.9896, 0.5699], ["O", 0.9884, 0.5583, 0.8847], ["Tm", 0.7288, 0.5053, 0.5157], ["O", 0.7341, 0.2893, 0.7078], ["O", 0.2048, 0.3821, 0.7946], ["O", 0.1026, 0.6546, 0.474], ["O", 0.8857, 0.3664, 0.9821], ["Tm", 0.3493, 0.9873, 0.53], ["O", 0.0341, 0.0745, 0.6124], ["O", 0.2323, 0.185, 0.5076], ["Tm", 0.5458, 0.5209, 0.594], ["Tm", 0.425, 0.7884, 0.7903], ["O", 0.9286, 0.5101, 0.5074], ["Tm", 0.4325, 0.803, 0.6258], ["O", 0.0818, 0.6611, 0.6892], ["Tm", 0.2731, 0.2265, 0.8233], ["Tm", 0.7821, 0.108, 0.6984], ["Tm", 0.791, 0.5186, 0.8921], ["O", 0.5499, 0.5631, 0.4955], ["O", 0.2071, 0.4194, 0.7091], ["Tm", 0.2113, 0.0525, 0.6379], ["Tm", 0.4931, 0.0893, 0.6418], ["O", 0.7351, 0.7001, 0.4921], ["Tm", 0.5452, 0.3326, 0.8369], ["Tm", 0.138, 0.7608, 0.8006], ["O", 0.6037, 0.1691, 0.8672], ["Tm", 0.6041, 0.8896, 0.7118], ["Tm", 0.318, 0.4921, 0.7575], ["O", 0.5546, 0.7211, 0.7469], ["O", 0.9317, 0.7723, 0.9538], ["O", 0.1584, 0.2144, 0.6682], ["O", 0.4852, 0.4648, 0.7896], ["O", 0.2682, 0.9063, 0.7971], ["O", 0.1819, 0.139, 0.7666], ["Tm", 0.622, 0.0336, 0.5424], ["Tm", 0.2297, 0.7603, 0.693], ["Tm", 0.0827, 0.1233, 0.5444], ["O", 0.3806, 0.4246, 0.5983], ["Tm", 0.9948, 0.2494, 0.6375], ["Tm", 0.7584, 0.744, 0.626], ["Tm", 0.9329, 0.648, 0.7331], ["O", 0.6639, 0.2479, 0.7885], ["O", 0.7645, 0.7066, 0.889], ["O", 0.1279, 0.6208, 0.5643], ["O", 0.0131, 0.2828, 0.5667], ["Tm", 0.4842, 0.1253, 0.9132], ["O", 0.4977, 0.9504, 0.7678], ["Tm", 0.6114, 0.0649, 0.8094], ["Tm", 0.0115, 0.1453, 0.8358], ["O", 0.2336, 0.7888, 0.6199], ["Tm", 0.3495, 0.048, 0.7414], ["O", 0.8316, 0.6383, 0.6735], ["O", 0.5141, 0.9055, 0.4946], ["O", 0.0047, 0.8223, 0.7523], ["O", 0.9876, 0.8034, 0.8546], ["O", 0.7666, 0.9244, 0.6584], ["O", 0.9669, 0.1494, 0.7099], ["O", 0.8228, 0.1687, 0.6332], ["O", 0.0473, 0.5958, 0.7907], ["Tm", 0.787, 0.452, 0.6736], ["Tm", 0.862, 0.997, 0.6045], ["O", 0.7748, 0.312, 0.5012], ["O", 0.437, 0.419, 0.7063], ["O", 0.735, 0.935, 0.8504], ["O", 0.1891, 0.079, 0.8558], ["O", 0.9602, 0.0182, 0.7961], ["Tm", 0.6037, 0.8222, 0.8855], ["O", 0.0324, 0.9846, 0.5039], ["Tm", 0.6422, 0.5917, 0.8006], ["O", 0.5826, 0.7415, 0.9525], ["O", 0.2978, 0.0624, 0.9382], ["O", 0.5387, 0.7221, 0.8368], ["Tm", 0.1301, 0.1523, 0.9186], ["O", 0.203, 0.9542, 0.6987], ["Tm", 0.8803, 0.9134, 0.899], ["O", 0.4656, 0.1267, 0.5145], ["O", 0.3824, 0.8553, 0.97], ["O", 0.7349, 0.9793, 0.7541], ["Tm", 0.5443, 0.2731, 0.7299], ["Tm", 0.279, 0.9223, 0.8712], ["Tm", 0.3092, 0.3314, 0.6592], ["O", 0.3885, 0.2765, 0.8769], ["O", 0.3856, 0.3695, 0.4858], ["O", 0.3914, 0.1831, 0.6927], ["O", 0.7418, 0.9331, 0.9479], ["O", 0.6952, 0.864, 0.5629], ["O", 0.596, 0.0956, 0.6985], ["Tm", 0.5395, 0.584, 0.6993], ["Tm", 0.0446, 0.4376, 0.8322], ["O", 0.6947, 0.6233, 0.5692], ["Tm", 0.0951, 0.7018, 0.9074], ["O", 0.8641, 0.4099, 0.6106], ["O", 0.1379, 0.4398, 0.6239], ["O", 0.1144, 0.6406, 0.9794], ["O", 0.0817, 0.1945, 0.9797], ["Tm", 0.0929, 0.2904, 0.7371], ["O", 0.5919, 0.7423, 0.6561], ["O", 0.6999, 0.5051, 0.7396], ["O", 0.4355, 0.1845, 0.7866], ["O", 0.2843, 0.6845, 0.7577], ["O", 0.8654, 0.8656, 0.4677], ["O", 0.7453, 0.5464, 0.9592], ["O", 0.457, 0.2821, 0.9585], ["O", 0.8439, 0.4787, 0.8239], ["O", 0.6603, 0.0931, 0.4713], ["O", 0.9335, 0.8218, 0.5797], ["O", 0.5956, 0.1098, 0.9777], ["Tm", 0.8073, 0.3605, 0.7685], ["O", 0.2576, 0.8209, 0.5056], ["O", 0.3665, 0.6436, 0.6653], ["O", 0.4307, 0.9314, 0.6769], ["O", 0.6141, 0.3869, 0.5547], ["O", 0.4682, 0.9498, 0.5825], ["O", 0.9726, 0.2921, 0.7937], ["O", 0.5922, 0.1732, 0.5894], ["O", 0.8023, 0.0908, 0.5505], ["Tm", 0.8421, 0.8794, 0.7951], ["Zn", 0.8367, 0.8175, 0.5295], ["Tm", 0.1221, 0.8076, 0.5631], ["O", 0.8044, 0.6984, 0.7853], ["O", 0.9517, 0.4271, 0.7133], ["Tm", 0.0596, 0.0079, 0.7398], ["Tm", 0.5704, 0.7428, 0.5302], ["Tm", 0.7621, 0.2633, 0.5755], ["Zn", 0.7571, 0.7196, 0.9527], ["Zn", 0.0833, 0.5001, 0.6782], ["O", 0.4389, 0.6732, 0.5737], ["O", 0.1618, 0.8818, 0.9311], ["O", 0.9658, 0.0763, 0.8972], ["O", 0.3456, 0.1758, 0.6076], ["Tm", 0.446, 0.2721, 0.5576], ["O", 0.6186, 0.4816, 0.6509], ["Tm", 0.0115, 0.4691, 0.572], ["O", 0.1117, 0.2901, 0.8714], ["O", 0.2549, 0.4899, 0.9438], ["Zn", 0.3504, 0.3732, 0.9241]]}, "definitions": "The barrier for holes is the channel's valence edge less the insulator's, and that for electrons is the insulator's conduction edge less the channel's. By our own rule, the glass's valence edge passes over one filled level for every 20 anions, which in oxides usually puts it 0.2 to 0.7 eV under the highest, and with nitrogen can put it further. Its conduction edge passes over up to as many empty levels that are spread over fewer than ten atoms.", "run_times": ["r²SCAN and HSE06 on the channel's crystal in our DFT code (8 atoms): 44 s on 16 vCPUs (Intel Xeon).", "melt, quench and vibrations of the glass with PET-MAD, 6 runs (98 atoms): 1,172 to 2,228 s each on 4 vCPUs (AMD EPYC, Intel Xeon).", "r²SCAN relaxation of the glass in our DFT code, 6 runs (98 atoms): 175 to 570 s each on 16 vCPUs (AMD EPYC, Intel Xeon).", "levels of the glass in our DFT code, once with HSE06 and twice with dielectric-dependent PBE0, 6 runs (98 atoms): 226 to 388 s each on 16 vCPUs (AMD EPYC, Intel Xeon).", "melt and quench of the insulator on the channel with PET-MAD, 10 runs (229 atoms): 565 to 1,165 s each on 16 vCPUs (AMD EPYC, Intel Xeon).", "r²SCAN relaxation of the stack in our DFT code, 10 runs (229 atoms): 271 to 561 s each on 16 vCPUs (AMD EPYC, Intel Xeon)."]}